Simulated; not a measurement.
{"fragment": "cyclo[C(CH2)CCCHCH]", "formula": "C6H4", "face": "D0₂₃-ZrAl₃(110)", "about": "Part of a network of reactions for the thermal atomic layer deposition of ZrAl3 on itself. The slab was cut from the crystal at rev-vdW-DF2's lattice (a = 4.007, c = 17.296 Å), and is 8.6 Å thick, with its lowest 57% of atoms held and Al outermost. In rev-vdW-DF2 it had the lowest surface energy of 26 endings of 5 low-index faces that aren't polar, each in its smallest cell, at chemical potentials midway between those of the film's equilibria with its two neighbouring solids. In rev-vdW-DF2's tests of this slab with Cl, CO and an adatom, a finer k-mesh than the energies' moved an energy of adsorption by up to 0.03 eV (1.9%), a wider cell (where the site was the same) by 0.01 eV (0.7%), and more held layers by 0.05 eV (3.6%), where the percentages are of those energies' mean size. The film is taken to be this form of the crystal, though it may grow in another, or be amorphous.", "method": "Plane-wave PAW DFT. rev-vdW-DF2 made the structures and vibrations, from starts that learned potentials proposed, and r²SCAN+rVV10, optB88-vdW and RPBE are single points on those structures. optB88-vdW is close kin to rev-vdW-DF2, so their agreement shows little, and RPBE has no dispersion, so it binds large fragments too weakly. A star marks what is adsorbed. Each fragment is alone in its cell on a clean face, where a film that grows is crowded and rough. Energies are electronic, with no zero-point energy unless they say so. The slab is Al66Zr18, with its lowest 48 atoms held, in a cell of 1.47 nm² by 25 Å, with a dipole correction. Its k-mesh is 2×2 shifted for structures and 3×3 shifted for energies, which are extrapolated from a Gaussian smearing of 0.2 eV. Each energy had a search for lower electronic states. rev-vdW-DF2's also tested for a magnet, and the other methods have spin only where it found one. Free molecules and solids were relaxed in rev-vdW-DF2 too, in cells and meshes of their own, and each method has one cutoff for them and the slab. Atoms count as bonded within 1.22 times the sum of their covalent radii plus 0.1 Å, and hollows of different stacking aren't told apart. Wavenumbers are with the slab held still, so by the reduced mass the stretch of a bond to one of its atoms is too low, by up to about half where that atom is much the lighter.", "search": "The learned potential PET-MAD relaxed 112 starts, which were made by docking it at random sites. It then tried 96 changes to the lowest. Another learned potential relaxed 144 more starts. DFT relaxed 2 of the proposed structures.", "known_errors": ["Against 9 binding energies of H, O and small molecules on Ru, Rh and Ir, derived from measurements, the mean absolute error was 0.33 eV (29% of the mean size) in rev-vdW-DF2, 0.49 (43%) in r²SCAN+rVV10, 0.33 (29%) in optB88-vdW and 0.29 (25%) in RPBE. In rev-vdW-DF2, all of them were too strong. RPBE's error is mostly that of NH₃ and two alkanes, which it binds too weakly or not at all. In rev-vdW-DF2, 7 differences between them of over 0.2 eV (0.61 on average) were 25% off, and 100% had the right sign. So rev-vdW-DF2 missed our pass mark (0.2 eV and 25%, with differences under 50% off and 85% right in sign). Trends between faces are barely tested. No measured case had a halogen, a precursor or a large ligand, or was on Mo or a compound.", "A random 75 early fragments were searched again, about three times as hard and from another seed. In rev-vdW-DF2 that found a state over 0.1 eV lower (3% of a mean formation energy) in 6 of them, by at most 0.8 eV. The larger ones among them had had about 50 to 65 starts on PET-MAD, where later ones have 112."], "first_starts_that_became_something_else_on_PET-MAD": {"cyclo[C(CH2)CCCHC]* + H*": 1, "cyclo[C(CH2)CCCCH]* + H*": 1}, "formation_energy_eV": {"reaction": "6 CH4(g) → cyclo[C(CH2)CCCHCH]* + 10 H2(g)", "rev-vdW-DF2": 6.55, "r²SCAN+rVV10": 7.52, "optB88-vdW": 6.47, "RPBE": 8.26, "range": "1.79 eV, 25% of their mean size (1.05 eV without RPBE)", "signs": "agree"}, "in_rev-vdW-DF2": {"bonded": "C to 1 Al (×3); C to 1 Al and 1 Zr; C to 2 Al and 1 Zr", "bonds_to_the_slab_Å": {"C1–Al(s)": [2.04], "C4–Al(s)": [2.52], "C5–Al(s)": [2.1], "C5–Zr(s)": [2.46], "C6–Al(s)": [1.98, 2.49], "C6–Zr(s)": [2.58], "C7–Al(s)": [2.19]}, "own_bonds_Å": {"C1–C4": 1.47, "C4–C5": 1.46, "C5–C6": 1.45, "C6–C7": 1.48, "C4–C9": 1.41, "C7–C9": 1.42}, "bader_charge_e": -2.77, "bader_charges_e": {"C1": -0.57, "C4": -0.07, "C5": -0.85, "C6": -0.92, "C7": -0.41, "C9": -0.05}, "work_function_eV": {"clean": 4.21, "with_it": 4.21}, "d_band_centre_of_the_bonded_atoms_when_clean_eV": 1.24, "largest_move_of_a_slab_atom_Å": 0.29, "poses_and_their_eV_above_it_on_the_structures_mesh": [["C to 1 Al (×3); C to 1 Al and 1 Zr; C to 2 Al and 1 Zr", 0.0], ["C to 1 Al (×3); C to 1 Al and 1 Zr; C to 2 Al and 1 Zr", 0.26]], "structure_Å": "C1 0.00 0.00 2.18; H2 0.59 0.65 2.83; H3 -1.05 -0.03 2.51; C4 0.62 -1.31 1.92; C5 0.09 -2.27 0.96; C6 1.06 -3.34 0.84; C7 2.18 -2.97 1.72; H8 2.91 -3.70 2.10; C9 1.87 -1.76 2.38; H10 2.49 -1.25 3.11; Al(s) -0.01 0.40 0.17; Zr(s) 0.55 -2.28 -1.46; Al(s) -1.82 -2.00 0.11; Al(s) 3.22 -2.65 -0.18; Al(s) 0.98 -5.02 -0.20"}, "run_times": ["a search for a fragment's poses with the learned potential PET-MAD (94 atoms): 913 s on 16 vCPUs (Intel Xeon).", "relaxations with a learned potential, and not DFT (94 atoms): 17 s on one shared H100.", "rev-vdW-DF2 relaxation of a slab, 3 runs (84 to 94 atoms): 34 to 112 s each on 16 vCPUs (AMD EPYC, Intel Xeon).", "rev-vdW-DF2 single point on a slab, with a search for lower electronic states, 3 runs (84 to 94 atoms): 63 to 272 s each on 16 vCPUs (AMD EPYC, Intel Xeon).", "r²SCAN+rVV10 single point on a slab, with a search for lower electronic states, 2 runs (84 to 94 atoms): 99 to 127 s each on 16 vCPUs (AMD EPYC).", "optB88-vdW single point on a slab, with a search for lower electronic states, 2 runs (84 to 94 atoms): 56 to 59 s each on 16 vCPUs (AMD EPYC).", "RPBE single point on a slab, with a search for lower electronic states, 2 runs (84 to 94 atoms): 31 s each on 16 vCPUs (AMD EPYC).", "rev-vdW-DF2 force constants of an adsorbate by finite differences in the DFT code, 2 runs (94 atoms): 275 to 699 s each on 16 vCPUs (AMD EPYC, Intel Xeon)."]}